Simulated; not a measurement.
{"formula": "Li15Pd4", "space_group": "I-43d", "property": "dilute substitutional solute", "of": {"solute": "Cu"}, "method": {"name": "r²SCAN supercell, relaxed in a fixed cell and corrected for its strain", "program": "dft", "known_error": "In pure non-magnetic metals, plain r²SCAN missed 22 measured heats of solution by 0.13 eV on average and up to 0.5, 32 changes of volume by 0.6 Å³ and up to 3.8, with transition metals' the worst, and 18 bindings with a vacancy by 0.07 eV and up to 0.2, and all three heats at saturation were 0.3 to 0.7 eV too high; no compound was checked."}, "notes": ["One atom of Cu took the place of one of Li or Pd in a supercell of 76 atoms that repeats every 10.6 Å, and the atoms were relaxed in the fixed cell. Each of three unlike sites was calculated.", "An element's sites are numbered in the order in which the structure lists them."], "structure": {"cell": {"a": 10.6}, "sites": [["Li", "12a", 0.375, 0, 0.25], ["Li", "48e", 0.0398, 0.38, 0.1545], ["Pd", "16c", 0.2049, 0.2049, 0.2049]], "relaxed_in": "r²SCAN", "starting_structure": "a calculated one from the Materials Project"}, "values": {"replaces": "Li", "site": ["Li", "48e", 0.0398, 0.38, 0.1545], "heat_of_solution_from_its_element_eV": 0.14, "chemical_potential_of_the_replaced_atom_for_that_heat_from_its_element_eV": -0.05, "heat_of_solution_at_saturation_eV": 0.17, "change_of_volume_Å3_per_solute_atom": -9.7}, "ground_state": {"method": "r²SCAN", "program": "dft", "energy_above_hull_meV_per_atom": 0, "magnetic_order": "none"}, "notes_on_the_results": {"notes": ["Its heat of solution on Li2 is 0.14 eV, counted from fcc Cu (space group Fm-3m). That is for the growth of the host that favours the solute most, with a chemical potential, counted from the element at 0 K, of −0.05 eV for Li, in equilibrium with solid Li₂Pd from the Materials Project. The heat would be 0.16 eV on Li1 and 0.24 eV on Pd, in the growth that favours each. So those differences needn't be site preferences. The Cu prefers the site of Li2 to that of Pd by 0.27 eV where the host is grown poorest in Li, and the site of Li2 to that of Pd by 0.06 eV where it is poorest in Pd. At saturation the heat on Li2 is 0.17 eV, with chemical potentials, counted from the elements at 0 K, of −0.04 eV for Cu and −0.05 eV for Li, in equilibrium with solid LiCu₂ from Alexandria and solid Li₂Pd from the Materials Project. That heat depends on how stable solid LiCu₂ really is, for which only a predicted structure was used. The higher the heat at saturation, the less dissolves.", "With the Cu on Li2, relaxing moves the nearest atoms: 3 Pd by 0.08 Å inwards on average; 7 Li by 0.10 Å inwards on average. The Cu ends 0.04 Å off the site, and as nearest neighbours has 3 Pd at 2.56 to 2.68 Å and 7 Li at 2.58 to 2.85 Å. By the cell's stress and the host's bulk modulus, each atom of Cu would shrink the crystal by 9.7 Å³, or 62% of a mean atom's volume. For a large misfit, larger cells changed the heats by up to 0.2 eV in our three tests, and may change them by more. The Cu has next to no moment.", "On Li1 the Cu would change the volume by −9.3 Å³, and has 8 Li at 2.64 to 2.68 Å and 4 Pd at 2.77 Å. On Pd it would change the volume by +2.1 Å³, and has 12 Li at 2.62 to 2.91 Å.", "No site between the atoms was calculated. Each cell was relaxed again after the Cu had been pushed 0.3 Å off its place, so that no symmetry could hold it. That gained no more than 0.02 eV. A lower form may still have been missed. Zero-point motion and the entropy of vibrations are left out."]}, "run_times": {"this_property": ["Choice of a supercell: 3 s on 16 vCPUs (AMD EPYC).", "r²SCAN single point, 9 runs: from 18 s (38 atoms, 256 k-points) to 5.8 min (76 atoms, 128 k-points) on 16 vCPUs, summing to 15 min.", "r²SCAN relaxation in a fixed cell, 9 runs (76 atoms, 3×3×3 k-mesh): from 20 s (4 steps) to 2.6 min (5 steps) on 16 vCPUs, summing to 7.8 min.", "Together these used 6.0 vCPU-hours.", "Its runs, timed or not, include those on the perfect crystal, but not any shared ones behind its elements' energies and its competing phases."]}}